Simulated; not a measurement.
{"formula": "Sc4ZnSnO", "space_group": "Cmcm", "property": "Mössbauer parameters", "of": {"nucleus": "119Sn"}, "method": {"name": "r²SCAN", "program": "dft", "known_error": "In our tests its isomer shifts missed 27 measured ones by 0.12 mm/s on average, and its splittings were typically a quarter off, and too large for tin(II)."}, "notes": ["The parameters are for atoms at rest. Velocities are for the γ ray of 23.87 keV. The splitting has the sign of eQVzz, for the excited level's tabulated quadrupole moment Q of −132 mb (Stone, IAEA, INDC(NDS)-0833, 2021).", "The isomer shift is against CaSnO₃ or SnO₂, from the density at the nucleus by a straight line that is fitted to the measured shifts of 27 sites. How well it ranks similar crystals hasn't been tested.", "Spin–orbit coupling is left out, which can move the gradients at and beside Sn. In our tests it moved some heavy elements' by next to nothing, and Bi's in Bi₂Se₃ by over half."], "values": {"sites": {"Sn": {"isomer_shift_mm_per_s": 1.75, "quadrupole_splitting_mm_per_s": 0.35, "Vzz_1e21_V_per_m2": -4.25, "asymmetry": 0.04, "Vzz_axis": "along b (towards a neighbouring Sc)"}}}, "structure": {"cell": {"a": 6.022, "b": 14.915, "c": 6.036}, "sites": [["Sc", "4c", 0, 0.0756, 0.25], ["Sc", "4c", 0, 0.4094, 0.25], ["Sc", "8d", 0.25, 0.25, 0], ["Zn", "4c", 0, 0.8821, 0.25], ["Sn", "4c", 0, 0.6059, 0.25], ["O", "4c", 0, 0.2523, 0.25]], "relaxed_in": "r²SCAN", "starting_structure": "a calculated one from the Alexandria database"}, "ground_state": {"method": "r²SCAN", "program": "dft", "energy_above_hull_meV_per_atom": 96, "magnetic_order": "none"}, "notes_on_the_results": {"notes": ["By Löwdin's projections, Sn's valence shell holds 1.43 s and 3.61 p electrons, of which the p orbital along the axis of Vzz holds 1.22 electrons, and the two across it 1.19 each on average. These counts move charge from anions to cations, so they compare only between sites with like neighbours, and to about 0.03 electron. In our tests an imbalance of under 0.2 electron followed the gradient poorly. In a few test crystals an s electron was worth about +3.6 mm/s of shift, and a p electron −0.4."]}, "run_times": {"this_property": ["r²SCAN single point with electric field gradients, 2 runs (14 atoms): 9 s (320 k-points) and 20 s (864 k-points) on 16 vCPUs (AMD EPYC).", "r²SCAN single point (14 atoms, 320 k-points): 12 s on 16 vCPUs (AMD EPYC).", "Together these used 11 vCPU-minutes."]}}